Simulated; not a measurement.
{"formula": "Hf2VMn3", "space_group": "R-3m", "property": "optical response and colour of a metal", "method": {"name": "r²SCAN", "program": "dft", "known_error": "In our tests on 21 metals, its reflectance near 633 nm missed the measured one by 4 percentage points in the median, but by 19 to 28 in copper, TiN and AuAl₂, and in an earlier test by 38 in VN."}, "notes": ["The spectrum is that of independent particles, without local fields or spin–orbit coupling. The free electrons' damping isn't calculated, but taken as 0.1 eV. The transitions between bands are smeared by 0.1 eV, and their lifetimes, which would smooth peaks and dips, are left out.", "A reflectance is a flat surface's at normal incidence, and the colour is that of its mirror reflection in daylight. They and ε are means over polarisations. The film is free-standing and has that mean ε, and the sunlight is AM1.5G. The sphere is far smaller than the wavelength, and a value for a range is a mean over photon energy.", "These are the figures of the magnetic order that is given, and can change much with that order. The plasma energy and colour can be far off if the moments are false.", "The lowest plasmon is taken as the first energy at which ε₁ rises through zero with an ε₂ under 2, or under 5 if that zero is sharp. The strongest peak of energy loss can lie far higher. Over 8 eV ε₁ often grazes zero, so the plasmon can be many eV wide, and another zero could have counted. Its energy hasn't been tested against measurement.", "The remaining notes are on the crystal's structure and ground state.", "r²SCAN can give a metal moments that are too large, or that the real one lacks, and can choose the wrong order."], "structure": {"cell": {"a": 5.231, "c": 11.986}, "sites": [["Hf", "6c", 0, 0, 0.3755], ["V", "3a", 0, 0, 0], ["Mn", "9d", 0.5, 0, 0.5]], "relaxed_in": "r²SCAN", "starting_structure": "a calculated one from the Alexandria database"}, "values": {"unscreened_plasma_energy_of_free_electrons_eV": 2.65, "least_unscreened_plasma_energy_over_polarisations_eV": 2.57, "polarisation_of_plasmon_and_onset": "none, as they are those of the mean ε", "lowest_plasmon_eV": 18.56, "interband_onset_eV": null, "reflectance_percent": {"450 nm": 56, "550 nm": 55, "633 nm": 52, "650 nm": 53}, "permittivity_at_633_nm": {"ε1": 6.0, "ε2": 23}, "interband_ε2": {"0.5 eV": 66, "0.75 eV": 49, "1 eV": 36, "1.25 eV": 25, "1.5 eV": 26, "2 eV": 23, "3 eV": 18, "5 eV": 8.5}, "colour_CIELAB": {"L*": 79, "a*": -1, "b*": -1, "C*": 1}, "sunlight_absorbed_by_an_opaque_piece_percent": 43, "daylight_through_a_10_nm_film_percent": 18, "width_of_hyperbolic_range_eV": 0.0, "absorption_of_a_small_sphere_in_water_um2_per_um3": {"400 to 700 nm": 12, "700 to 1350 nm": 4.6}, "mean_interband_ε2_from_800_to_2500_nm": 38}, "ground_state": {"method": "r²SCAN", "program": "dft", "energy_above_hull_meV_per_atom": 1, "magnetic_order": "ferrimagnetic"}, "notes_on_the_results": {"notes": ["The free electrons' plasma energy is 2.65 eV (2.7 across c and 2.6 along c). The mean ε₁ first rises through zero at 0.36 eV, but with an ε₂ of 85 that is too damped to count as a plasmon. The lowest zero that is sharp, or has little loss, is the plasmon at 18.56 eV.", "The mean ε₂ of the transitions between bands is already over 1 at 0.3 eV, the lowest energy that is looked at, so no onset is given. A clear window, in which it stays under 1 just above the plasmon, is looked for only where the plasmon lies under 5 eV.", "At 633 nm, depending on the polarisation, it reflects 54% across c and 49% along c, a contrast of 5 points.", "The absorption of a small sphere of it in water has no strong, clear peak between 0.5 and 5 eV, but rises to 61 μm² per μm³ by 5 eV. The sphere's plasmon needs ε₁ near −3.5 and a small ε₂.", "From 2.29 eV to 2.96 eV, ε₁ is negative for one polarisation and positive for another, and that is the widest of several such stretches. But to count as hyperbolic it has to be larger in size than ε₂ in both, and no such range is 0.05 eV wide. Within that stretch it comes nearest at 2.74 eV, where ε is −2.8 + 19i across c and 3.9 + 26i along c."]}, "run_times": {"this_property": ["r²SCAN single point with independent-particle optics (6 atoms, 10×10×10 k-mesh, 119 bands, k·p interpolation between the k-points, spin-polarised): 2.9 min on 4 vCPUs (AMD EPYC)."]}}